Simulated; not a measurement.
{"formula": "Zn2TeO5", "space_group": "C2/c", "property": "electric field gradients and quadrupole couplings", "method": {"name": "r²SCAN", "program": "dft", "known_error": "In our tests on 74 crystals, 83 quadrupole couplings of various elements lay typically 10% from the measured ones, and within 25% four times in five, though small ones can be far off."}, "notes": ["The gradients are for atoms at rest. Vzz is the tensor's principal value of largest size. A coupling is the size of eQVzz/h, for the isotope's tabulated quadrupole moment Q (Stone, IAEA, INDC(NDS)-0833, 2021). A site's number counts its element's sites in the structure's order.", "Spin–orbit coupling is left out, which can move the gradients at and beside Te. In our tests it moved some heavy elements' by next to nothing, and Bi's in Bi₂Se₃ by over half.", "The remaining notes are on the crystal's structure and ground state.", "The gap of an oxide of Zn, Cd, In or tetravalent Sn in r²SCAN is often half the real one."], "caution": "Some of these results are doubtful; see the notes after them.", "values": {"sites": {"Zn": {"Vzz_1e21_V_per_m2": -2.97, "asymmetry": 0.45, "Vzz_axis": "at 29° to its shortest bond (to O)", "isotope": "67Zn", "quadrupole_coupling_size_MHz": 8.76, "highest_NQR_line_MHz": 2.53}, "Te": {"Vzz_1e21_V_per_m2": 19.5, "asymmetry": 0.15}, "O1": {"Vzz_1e21_V_per_m2": -10.5, "asymmetry": 0.88, "isotope": "17O", "quadrupole_coupling_size_MHz": 6.5, "highest_NQR_line_MHz": 1.75}, "O2": {"Vzz_1e21_V_per_m2": 12.3, "asymmetry": 0.52, "isotope": "17O", "quadrupole_coupling_size_MHz": 7.63, "highest_NQR_line_MHz": 2.18}, "O3": {"Vzz_1e21_V_per_m2": 12.1, "asymmetry": 0.72, "isotope": "17O", "quadrupole_coupling_size_MHz": 7.46, "highest_NQR_line_MHz": 2.07}}}, "structure": {"cell": {"a": 10.284, "b": 5.198, "c": 7.172, "beta": 111.28}, "sites": [["Zn", "8f", 0.1408, 0.4835, 0.2378], ["Te", "4a", 0, 0, 0], ["O", "4e", 0, 0.8287, 0.25], ["O", "8f", 0.0823, 0.3157, 0.4611], ["O", "8f", 0.178, 0.1466, 0.1374]], "relaxed_in": "r²SCAN", "starting_structure": "a calculated one from the Alexandria database"}, "ground_state": {"method": "r²SCAN", "program": "dft", "energy_above_hull_meV_per_atom": 20, "magnetic_order": "none"}, "notes_on_the_results": {"notes": ["Where the asymmetry is near 1, Vzz's sign and axis say little."]}, "run_times": {"this_property": ["r²SCAN single point with electric field gradients (16 atoms, 245 k-points): 9 s on 16 vCPUs (AMD EPYC)."]}}